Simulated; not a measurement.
{"formula": "TlCdPaBr6", "space_group": "P-31c", "property": "orbital make-up of the electronic states", "method": {"name": "r²SCAN+rVV10, with Löwdin's projections of the states", "program": "our DFT code", "known_error": "In our tests on 61 crystals, our DFT code and VASP agreed within 0.05 eV on a centre and 1 point on a share nine times in ten, but another choice of orbitals often changes a share by 10 to 60% of itself, and typically moves a centre by 0.1 eV, or by 0.3 for an early metal's d and 0.7 for a metal's p."}, "notes": ["Our DFT code projects the states on free atoms' orbitals, made orthogonal by Löwdin's method, and our own script averages over energy, so counts and shares are approximate.", "A shell's centre is the mean energy of the middle 80% of its filled states, over all its element's atoms, and its marks are the means around their 10% and 90% points. Its count includes its share of the bonds, so a formally empty shell has one too.", "In our tests against measurement (in arXiv:1505.05245 and arXiv:2007.11150), r²SCAN put the d states of Zn and Cd 1.6 to 3.2 eV too high.", "Energies are from the valence-band top, and states are counted down to −12 eV, or −17 for Tl 6s, Tl 6p, Cd 4d, Pa 6d and Br 4p. A shell may have gaps between its marks, so its centre is a mean and needn't be a level. Weight in a distant band can pull a mark far out, and the centre too.", "In reality the 5f states of Pa are much changed by spin–orbit coupling and by correlation, which are left out, so their figures are only a rough guide.", "The shares of the highest filled and the lowest empty state are means over any states that are degenerate with them. Those within 0.3 eV can differ, since a flatter band nearby can outweigh that state.", "The d shell of Pa is wide enough to take in part of the neighbours' states, so its weight in the filled states can be too high.", "These states are calculated without spin–orbit coupling, which would split Br 4p and Tl 6p.", "The remaining notes are on the crystal's structure and ground state.", "Few compounds of Pa have been made, so a missing competing phase is likelier than usual.", "A partly filled 5f shell has several states in r²SCAN, and a calculation can end in one that is up to 0.1 eV per atom above the lowest, with another gap and another ranking of the magnetic orders.", "r²SCAN puts the filled 5f levels of protactinium too high and the empty ones too low, so the real gap may be much wider than r²SCAN's, as it was by 1.5 to 2 eV in our tests of three dioxides.", "r²SCAN+rVV10 can choose the wrong magnetic order, or give one to a crystal that really has none."], "caution": "Some of these results are doubtful; see the notes after them.", "values": {"filled_shells": {"Tl 6s": {"electrons_per_atom": 2.0, "centre_eV": -5.51, "lower_mark_eV": -6.8, "upper_mark_eV": -2.7}, "Tl 6p": {"electrons_per_atom": 0.8, "centre_eV": null, "lower_mark_eV": null, "upper_mark_eV": -3.7}, "Cd 4d": {"electrons_per_atom": 10.0, "centre_eV": -9.29, "lower_mark_eV": -9.4, "upper_mark_eV": -9.1}, "Pa 6d": {"electrons_per_atom": 2.2, "centre_eV": null, "lower_mark_eV": null, "upper_mark_eV": -3.3}, "Pa 5f": {"electrons_per_atom": 1.9, "centre_eV": -1.51, "lower_mark_eV": -4.1, "upper_mark_eV": -0.4}, "Br 4p": {"electrons_per_atom": 5.3, "centre_eV": -4.14, "lower_mark_eV": -5.5, "upper_mark_eV": -3.2}}, "shares_within_0.3_eV_of_the_valence_band_top_percent": {"Pa 5f": 20, "Br 4p": 14, "Pa 6d": 7, "Tl 6p": 2, "Tl 6s": 1, "the rest": 57}, "shares_within_0.3_eV_of_the_conduction_band_bottom_percent": {"Pa 5f": 16, "Br 4p": 11, "Pa 6d": 9, "Tl 6p": 3, "the rest": 62}, "shares_of_the_highest_filled_state_percent": {"Pa 5f": 41, "Br 4p": 12, "Tl 6p": 2, "the rest": 45}, "shares_of_the_lowest_empty_state_percent": {"Pa 6d": 11, "Br 4p": 10, "Tl 6p": 6, "Pa 5f": 5, "the rest": 67}, "other_spins_edge_below_the_valence_band_top_eV": 2.66, "other_spins_edge_above_the_conduction_band_bottom_eV": 0.37, "top_and_bottom_have_opposite_spins": true}, "structure": {"cell": {"a": 7.719, "c": 12.399}, "sites": [["Tl", "2c", "1/3", "2/3", 0.25], ["Cd", "2b", 0, 0, 0], ["Pa", "2d", "2/3", "1/3", 0.25], ["Br", "12i", 0.0448, 0.3581, 0.6189]], "relaxed_in": "r²SCAN+rVV10", "starting_structure": "a calculated one from the Alexandria database"}, "ground_state": {"method": "r²SCAN+rVV10", "program": "our DFT code", "energy_above_hull_meV_per_atom": 145, "magnetic_order": "ferromagnetic"}, "notes_on_the_results": {"notes": ["Part of Tl 6p lies far down, among the s bands, which pull its lower mark down to −16.2 eV, and can pull its centre too, which comes out at −6.16 eV, so neither is given as a value.", "Part of Pa 6d lies far down, among the s bands, which pull its lower mark down to −16.4 eV, and can pull its centre too, which comes out at −6.36 eV, so neither is given as a value.", "The rest of the states lies in shells that aren't named, such as most elements' outer s, or in no orbital, as between the atoms. At the valence-band top and conduction-band bottom it is so large that the named shells are a poor description. Most metals' empty p shells aren't projected on, so their neighbours' counts and shares take in part of that weight.", "The remaining notes are on the crystal's structure and ground state.", "The ground state's moments on protactinium are the spins alone, without the orbital moments that spin–orbit coupling brings. The real moments on protactinium, and their order, may be quite different, or they may vanish."]}, "run_times": {"this_property": ["Our DFT code, r²SCAN+rVV10 single point with density of states (18 atoms, 75 k-points, 405-point k-mesh for the density of states, spin-polarised): 1.9 min on 16 vCPUs (Intel Xeon)."]}}